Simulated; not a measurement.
{"material": "amorphous Ge₄₈S₃₇Se₁₅", "nominal_atomic_percent": {"Ge": 48.0, "S": 37.0, "Se": 15.0}, "how_its_cells_were_made": "A learned potential (a NEP) cooled 6 melts of about 100 atoms (starting temperature 1200 K) at 0.7 K/ps, under 0.3 GPa, and another, PET-MAD, annealed them. VASP, in r²SCAN+rVV10 without spin, then relaxed each glass's atoms and volume at 0 K. The melts were cooled under a load, which was chosen to bring six trial glasses near their measured densities. So fast a quench leaves more disorder than a real glass has, and the composition may really crystallise or unmix.", "cell": "Number 1 of 6. One cell's values scatter about the glass's.", "atoms_in_the_cell": {"Ge": 48, "S": 37, "Se": 15}, "structure": {"method": "A learned potential's quench, last relaxed in r²SCAN+rVV10 by our DFT code.", "cubic_cell_side_angstrom": 13.496, "positions_angstrom": {"Ge": [[7.98, 11.47, 9.61], [5.02, 7.19, 10.63], [3.02, 7.0, 3.67], [0.32, 11.62, 4.64], [7.65, 9.4, 11.09], [13.41, 11.41, 13.13], [6.85, 6.83, 6.67], [7.06, 11.37, 6.12], [2.93, 2.95, 8.2], [11.25, 5.53, 7.43], [5.0, 8.5, 3.31], [0.71, 2.11, 1.67], [3.05, 0.74, 5.79], [4.0, 10.84, 3.68], [10.62, 11.8, 6.21], [11.12, 7.99, 2.42], [10.64, 1.99, 1.68], [3.14, 10.31, 1.29], [9.35, 5.05, 9.16], [7.71, 3.4, 10.48], [1.45, 13.26, 11.51], [4.31, 10.8, 8.58], [4.29, 1.65, 10.23], [5.63, 0.1, 2.21], [12.35, 0.27, 4.34], [9.29, 12.11, 2.79], [3.89, 5.06, 7.13], [12.53, 5.11, 4.47], [12.98, 2.68, 11.85], [11.53, 4.84, 1.1], [7.22, 7.41, 3.29], [13.1, 6.13, 10.49], [0.56, 8.0, 12.44], [7.79, 0.48, 3.44], [7.28, 2.0, 12.47], [9.52, 6.9, 12.58], [3.87, 6.24, 0.09], [8.93, 10.56, 0.87], [4.55, 13.5, 13.37], [0.76, 13.04, 7.98], [6.76, 5.13, 0.37], [9.22, 13.43, 10.61], [2.8, 3.66, 1.18], [12.07, 2.37, 8.87], [3.61, 0.95, 3.41], [1.12, 7.5, 6.1], [11.02, 10.22, 10.92], [3.95, 7.2, 8.33]], "S": [[12.62, 10.96, 6.65], [11.28, 13.09, 2.29], [6.12, 2.84, 0.67], [3.49, 11.55, 12.92], [12.91, 1.2, 0.01], [6.21, 12.21, 8.36], [0.65, 1.7, 10.21], [9.74, 10.66, 4.44], [2.27, 5.61, 5.4], [13.41, 10.03, 11.16], [1.02, 9.56, 0.91], [5.88, 4.91, 6.09], [8.47, 1.56, 9.23], [2.97, 1.42, 12.53], [13.15, 4.66, 8.64], [1.65, 8.71, 4.29], [12.64, 2.37, 3.4], [8.71, 8.32, 1.75], [5.96, 0.27, 11.58], [5.98, 11.41, 2.59], [7.22, 0.13, 5.56], [9.1, 10.86, 7.6], [2.84, 7.14, 11.72], [6.63, 5.37, 2.68], [2.14, 12.14, 6.18], [2.56, 12.52, 9.51], [8.42, 7.37, 5.19], [10.94, 10.27, 13.4], [3.61, 3.17, 3.32], [10.66, 0.49, 5.87], [5.46, 3.69, 10.09], [11.18, 3.88, 5.91], [10.69, 6.4, 10.57], [11.01, 2.82, 10.91], [11.66, 7.08, 0.24], [10.63, 5.77, 3.11], [7.28, 10.81, 12.97]], "Se": [[9.08, 0.52, 13.02], [1.23, 2.07, 6.5], [0.55, 4.67, 12.33], [5.17, 8.55, 6.7], [7.82, 7.01, 8.79], [4.83, 8.48, 0.84], [4.75, 1.58, 7.16], [1.7, 13.46, 2.32], [8.84, 2.52, 3.34], [11.48, 12.67, 10.45], [12.29, 7.36, 5.9], [9.26, 4.57, 13.49], [1.86, 6.08, 1.76], [1.75, 8.17, 8.26], [5.18, 9.68, 10.67]]}}, "density": {"method": "The volume that VASP's r²SCAN+rVV10 gave after the learned potential's quench.", "known_error": "It was about 4% under the measured density in 32 chalcogenide glasses and films.", "g_per_cm3": 3.96}, "thermal_conductivity": {"method": "Calculated by the harmonic theory of Allen and Feldman, in r²SCAN+rVV10 without spin, by our plane-wave PAW DFT code. That relaxed the cell's atoms again at its volume, to 0.003 eV/Å, and found its force constants by perturbation theory, at 300 eV and Γ. They were interpolated to 4×4×4 wavevectors, with the long-ranged forces of the Born charges. A mode's diffusivity sums its couplings to the others by the heat flux, and we gave that sum's delta function a Gaussian's standard deviation of 0.51 meV, which is four spacings of the lower half of the modes. The modes have Bose–Einstein statistics, and the structure is frozen at every temperature. Anharmonicity, the long free paths of sound waves, any electrons' heat and a film's interfaces are left out.", "known_error": "It usually reads low, and it failed its check on changes. For about 35 chalcogenide glasses and films at room temperature, it gave a median of about 0.75 of the measured value, and 0.6 to 1.15 for eight in ten. Most bulk selenides read about 0.7, as did Ge₂Sb₂Te₅, the best-measured film, while one laboratory's films and two Te-rich glasses mostly read high. It followed the changes among bulk Ge–Ga–Se glasses, but among like tellurides it did worse than assuming none. Other temperatures are unchecked, and many such glasses soften or crystallise below 600 K.", "at_300_k_w_per_m_k": 0.244, "along_x_y_and_z_at_300_k_w_per_m_k": [0.249, 0.207, 0.276], "by_temperature_w_per_m_k": {"100 K": 0.202, "150 K": 0.224, "200 K": 0.235, "250 K": 0.241, "300 K": 0.244, "400 K": 0.248, "500 K": 0.249, "600 K": 0.25}}, "dielectric_response": {"method": "Perturbation theory in r²SCAN+rVV10 by our DFT code, on one shifted k-point, with the ions' part from the harmonic modes at Γ. One soft mode can dominate that part in a cell.", "known_error": "These weren't checked against measurements, and defect levels in a quenched cell's gap can inflate them. In 99 chalcogenide cells the electronic constant was a median 6% above that of a method in VASP, and the static one 9%. In this cell, the program warned that the k-points may be too few for this response.", "electronic_dielectric_constant": 9.97, "static_dielectric_constant": 20.8, "mean_born_charges_e": {"Ge": 2.34, "S": -2.23, "Se": -1.99}}, "run_times": ["r²SCAN+rVV10 relaxation, perturbation theory with a field and Allen–Feldman sums in our DFT code (100 atoms): 601 s on 16 vCPUs (AMD EPYC)."]}